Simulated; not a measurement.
{"formula": "Mg3Sb", "space_group": "I4/mmm", "property": "relaxed structure and formation energy", "method": {"name": "r²SCAN", "program": "dft", "known_error": "On compounds other than oxides and halides in our tests, it missed measured formation enthalpies by 0.06 eV per atom and volumes by 1.6% on average. Its competing phases and elements may have used any of our builds. Put on one zero, their energies agreed within 0.13 meV per atom in nine of ten, but about one magnetic run in fifty ended in another state."}, "notes": ["A learned potential took the relaxation's first steps, and DFT finished it. No distortion of lower symmetry was looked for, except any that an order of spins or orbitals brings, so the crystal may be unstable against one.", "The values with spin–orbit coupling rest on a further run, with no atom moved. All the others leave it out.", "The hull is built from a list of measured and predicted phases of these elements, in the same method. Most of those were relaxed by a learned potential and then loosely by DFT, which in a few left the potential's cell as it was.", "The states at the Fermi level are averaged over about 0.1 eV.", "A label such as Mg1 counts that element's sites, in the structure's order.", "The formation energy is relative to hcp Mg and rhombohedral Sb."], "values": {"formation_energy_eV_per_atom": -0.18, "energy_above_hull_meV_per_atom": 143, "cohesive_energy_eV_per_atom": 2.1, "band_gap_eV": 0.0, "states_at_fermi_level_per_eV_per_atom": 0.3, "unenhanced_sommerfeld_coefficient_mJ_per_K2_per_mol_of_atoms": 0.71, "density_g_per_cm3": 3.56, "volume_Å3_per_atom": 22.67, "magnetic_order": "none", "formation_energy_with_spin_orbit_eV_per_atom": -0.179, "band_gap_with_spin_orbit_eV": 0.0, "states_at_fermi_level_with_spin_orbit_per_eV_per_atom": 0.3, "dimensions_of_bonding": 3, "is_polar": false, "nearest_neighbours_Å": {"Mg–Mg": 3.04, "Mg–Sb": 3.05}, "neighbours": {"Mg1": "8 Mg (4 at 3.04 and 4 at 3.28 Å) and 4 Sb at 3.09 Å [cuboctahedron]", "Mg2": "8 Mg (4 at 3.04 and 4 at 3.24 Å) and 4 Sb at 3.43 Å [cuboctahedron]", "Mg3": "4 Sb at 3.05 Å and 8 Mg (4 at 3.24 and 4 at 3.28 Å)", "Sb": "12 Mg (4 at 3.05, 4 at 3.09 and 4 at 3.43 Å) [cuboctahedron]"}, "lowest_mixture_of_other_formulas": [{"formula": "Mg3Sb2", "space_group": "Ia-3", "share_of_atoms": 0.625, "formation_energy_eV_per_atom": -0.517, "structure_is_from": "the Materials Project"}, {"formula": "Mg", "share_of_atoms": 0.375}], "energy_above_that_mixture_meV_per_atom": 143}, "structure": {"cell": {"a": 4.305, "c": 19.576}, "sites": [["Mg", "4c", 0, 0.5, 0], ["Mg", "4d", 0, 0.5, 0.25], ["Mg", "4e", 0, 0, 0.1264], ["Sb", "4e", 0, 0, 0.3867]], "relaxed_in": "r²SCAN", "before_relaxation": {"source": "a calculated one from the Alexandria database", "space_group": "I4/mmm", "cell": {"a": 4.368, "c": 19.41}, "sites": [["Mg", "4c", 0, 0.5, 0], ["Mg", "4d", 0, 0.5, 0.25], ["Mg", "4e", 0, 0, 0.1259], ["Sb", "4e", 0, 0, 0.3844]]}}, "notes_on_the_results": {"notes": ["Another structure of this formula, one from the Materials Project in space group Pm-3m, lies 8 meV per atom below the crystal. That structure has a formation energy of −0.189 eV per atom and 22.5 Å³ per atom, and is listed with 4 atoms in its primitive cell. On its own mesh of k-points, that structure's gap is zero in r²SCAN.", "The Mg₃Sb₂ in the mixture lies 21 meV per atom below its usual form, which is in space group P-3m1 (COD 1539534).", "No moments survive from a start with parallel spins."]}, "run_times": {"relaxation_and_ground_state": ["The learned potential PET-MAD, first guess at the structure, which DFT may not use (8 atoms): 13 s on 4 vCPUs (AMD EPYC).", "r²SCAN single point, 4 runs (8 atoms): from 4 s (243 k-points, light settings) to 10 s (64 k-points, spin-polarised) on 4 vCPUs (AMD EPYC), summing to 27 s.", "r²SCAN relaxation (8 atoms, 243 k-points, 6 steps): 11 s on 4 vCPUs (AMD EPYC).", "r²SCAN single point with band energies (8 atoms, 243 k-points, bands at 127 k-points): 15 s on 4 vCPUs (AMD EPYC).", "r²SCAN single point with density of states (8 atoms, 147 k-points, 1,176-point k-mesh for the density of states): 13 s on 4 vCPUs (AMD EPYC).", "r²SCAN+SOC single point with density of states (8 atoms, 147 k-points, 1,176-point k-mesh for the density of states): 15 s on 16 vCPUs (AMD EPYC).", "Together these used 9.3 vCPU-minutes."]}}